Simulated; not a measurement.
{"formula": "Sr3Ga2Ge3", "space_group": "Cmcm", "property": "Bader charges", "method": {"name": "r²SCAN, with Bader's analysis of the density", "program": "our DFT code", "known_error": "In our tests on over 100 crystals, our DFT code's and VASP's mean charges of an element differed by 0.01 e in the median, and by about 0.3 e at most, in perchlorates, where our DFT code's match a calculation with all the electrons."}, "notes": ["Sites are numbered by element in the order of the structure's list, and are given only where an element's atoms differ by 0.05 e or more.", "A Bader charge is not an oxidation state: in a salt it's usually smaller, and in an alloy it also counts how the atoms share the space.", "Our own script averages the atoms' charges, and gives any maximum of the density on a bond between two like atoms of a non-metal or metalloid to those atoms.", "Electrons between the atoms, as in an electride, count as an atom's unless the density has a maximum there."], "values": {"mean_charges_e": {"Sr": 1.32, "Ga": -0.18, "Ge": -1.2}, "charges_of_unlike_sites_e": {"Sr1": 1.28, "Sr2": 1.34, "Ge1": -1.5, "Ge2": -1.05}, "mean_basin_volumes_Å3": {"Sr": 20.8, "Ga": 21.9, "Ge": 32.3}}, "structure": {"cell": {"a": 4.492, "b": 12.024, "c": 15.053}, "sites": [["Sr", "4c", 0, 0.1573, 0.25], ["Sr", "8f", 0, 0.4314, 0.107], ["Ga", "8f", 0, 0.2619, 0.5977], ["Ge", "4c", 0, 0.8559, 0.25], ["Ge", "8f", 0, 0.1428, 0.0471]], "relaxed_in": "r²SCAN", "starting_structure": "a calculated one from the Alexandria database"}, "ground_state": {"method": "r²SCAN", "program": "our DFT code", "energy_above_hull_meV_per_atom": 84, "magnetic_order": "none"}, "run_times": {"this_property": ["Our DFT code, r²SCAN single point with Bader charges (16 atoms, 240 k-points): 23 s on 16 vCPUs (AMD EPYC)."]}}